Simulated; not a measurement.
{"formula": "BaMn2As2", "space_group": "I4/mmm", "property": "sound speeds, the Debye temperature, and rough estimates of the thermal conductivity", "method": {"name": "Christoffel's equation for sound, starting from the crystal as relaxed in revPBE", "program": "dft", "run_in": "revPBE", "by_quantity": ["Debye temperature, longitudinal speed of sound, transverse speed of sound: revPBE, from the elastic constants"], "in_general": "The elastic constants, from strained cells in the ground state's own method, give the speeds and the Debye temperature. Cahill's model gives the conductivity of a glass, and Slack's formula a rough one for the crystal, with no scattering calculated and the anharmonicity guessed from Poisson's ratio. In our test on 51 measured crystals, with r²SCAN's elastic constants, Slack's was typically off by a factor of 2.6, either way. The ground state's own program gives the stresses. Our own scripts fit the elastic constants to them, and apply the published formulas."}, "structure": {"cell": {"a": 4.153, "c": 13.485}, "sites": [["Ba", "2a", 0, 0, 0], ["Mn", "4d", 0, 0.5, 0.25], ["As", "4e", 0, 0, 0.358]], "relaxed_in": "revPBE", "starting_structure": "a calculated one from the Materials Project"}, "values": {"longitudinal_sound_speed_of_a_polycrystal_in_km/s": 3.76, "shear_sound_speed_of_a_polycrystal_in_km/s": 2.19, "Debye_mean_of_the_sound_speeds_in_km/s": 2.41, "highest_sound_speed_in_any_direction_in_km/s": 4.14, "lowest_sound_speed_in_any_direction_in_km/s": 1.99, "acoustic_impedance_of_a_polycrystal_in_MRayl": 21.3, "Debye_temperature_from_the_elastic_constants_in_K": 251, "least_lattice_thermal_conductivity_at_300_K_by_Cahill's_model_in_W/(m_K)": 0.53, "lattice_thermal_conductivity_at_300_K_by_Slack's_formula_in_W/(m_K)": 6.1}, "notes_on_the_results": {"notes": ["Sound, from the elastic constants by the DFT code's revPBE: in a polycrystal 3.76 km/s lengthwise and 2.19 in shear, from a bulk modulus of 44.1 GPa, a shear modulus of 27.2 GPa and a density of 5.67 g/cm³. Its acoustic impedance is 21.3 MRayl.", "The three waves' speeds in km/s are 4.14, 2.27 and 1.99 along a; 3.51, 1.99 and 1.99 along c. Over all directions they range from 1.99 to 4.14.", "Debye temperature: 251 K, from a mean speed of 2.41 km/s, which is over the single crystal's directions and weights the slowest waves most.", "Cahill's model gives 0.53 W/(m K) at 300 K for the conductivity that its lattice would have as a glass, which is roughly the least that it could have.", "Slack's formula gives 6.1 W/(m K) at 300 K, for 5 atoms in the primitive cell and a Grüneisen parameter of 1.47, which is only guessed from Poisson's ratio, 0.24. No scattering of phonons was calculated."]}, "run_times": {"this_calculation": ["revPBE relaxation in a fixed cell for the elastic constants, 5 runs (5 atoms, 16×16×16 k-mesh, spin-polarised): from 57 s (1 step) to 6.5 min (4 steps) on 16 vCPUs, summing to 19 min."]}}